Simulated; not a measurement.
{"formula": "Cu2GaAlSe4", "space_group": "I-42m", "property": "point defect", "of": {"defect": "Mn on Cu's site"}, "method": {"name": "HSE06 supercell at one k-point, with the atoms held where r²SCAN left them after a search in PBEsol, and corrected for its size", "program": "VASP 6.6.1, with our DFT code for the band gap and the permittivities, and pydefect 0.10.1 for the correction", "known_error": "Twelve levels of V to Ni in five semiconductors, none an oxide or halide, lay 0.2 eV too near the valence band on average and up to 0.75."}, "notes": ["Charges from +4 to 0 were calculated, in a supercell of 48 atoms whose images lie 10.4 Å apart. There, at one mean-value k-point, away from Γ, VASP relaxed 27 defect structures with PBEsol, and then, with r²SCAN, the best at each charge that the defect held. A relaxation stops, often at its first step in the second functional, once it is predicted to gain under 4 meV more in the first or 8 meV in the second, and that gain is counted. One that runs out of steps may have up to 50 meV left. The size correction (after Kumagai and Oba) uses a static permittivity of 9.9 to 10.7 by axis.", "Where Mn has a partly filled d or f shell, its levels are less sure, since its structures and spins come from semilocal functionals, and a hybrid too can misplace such a shell.", "Only the nearest neighbours are listed, so longer bonds may be left out.", "The remaining notes are on the crystal's structure and ground state.", "r²SCAN puts Cu's and Ag's filled d levels too high, so such a compound's gap is typically 0.6 to 1.1 eV too narrow, and can close."], "caution": "Some of these results are doubtful; see the notes after them.", "values": {"host_band_gap_eV": 1.37, "stable_charges": [1, 0], "further_charges_may_be_stable": true, "transition_levels": [{"charges": "+1/0", "above_valence_band_eV": null, "below_conduction_band_eV": null}]}, "structure": {"cell": {"a": 5.542, "c": 11.294}, "sites": [["Cu", "4d", 0, 0.5, 0.25], ["Ga", "2a", 0, 0, 0], ["Al", "2b", 0, 0, 0.5], ["Se", "8i", 0.2481, 0.2481, 0.3728]], "relaxed_in": "r²SCAN", "starting_structure": "a calculated one from the Alexandria database"}, "ground_state": {"method": "r²SCAN", "program": "our DFT code", "energy_above_hull_meV_per_atom": 13, "magnetic_order": "none"}, "notes_on_the_results": {"notes": ["VASP then ran HSE06 on three of the defect's structures and on the perfect cell, with the atoms held. Those are the states that were stable in r²SCAN or might become so, with any other spin that lay lowest in PBEsol but that neither of the two could hold, and the hybrid hasn't tested any other charge. The valence-band top is the perfect cell's highest level, moved by r²SCAN's step from its k-point to the true top, and the gap of 1.4 eV is HSE06's by our DFT code.", "As the Fermi level rises through the gap, the defect's charge goes from +1 to 0. (+1/0) isn't settled: at a charge of 0, a further electron may well be held like the one before it, but this method can't show by how much. It isn't known whether the defect can turn negative.", "Counting from the valence-band top, the study from r²SCAN's energies, in the same gap, has (+1/0) not settled.", "At a charge of +1, with five unpaired electrons and 97% of the atoms' spin on one Mn, it has 4 Se at 2.51 Å, where Cu had 4 Se at 2.40 Å.", "In HSE06 some of the charge is in a band at a charge of +2, so that state is left out.", "These further numbers aren't settled. By HSE06's own states, at +2, +1 and 0, (+1/0) lies 0.48 eV inside the conduction band.", "The remaining notes are on the crystal's structure and ground state.", "Another structure of this formula, one from the Materials Project in space group I-4, lies 12 meV per atom below the crystal."]}, "run_times": {"this_property": ["Our DFT code, r²SCAN single point (8 atoms, 75 k-points): 7 s on 4 vCPUs (AMD EPYC).", "Our DFT code, HSE06 single point with band energies (8 atoms, 5×5×5 k-mesh, bands at 1 k-point): 75 s on 16 vCPUs (AMD EPYC).", "Our DFT code, r²SCAN single point with band energies (8 atoms, 147 k-points, bands at 4 k-points): 8 s on 4 vCPUs (AMD EPYC).", "Our DFT code, r²SCAN DFPT Γ-point phonons, permittivity and Born charges with their ground state (8 atoms, 245 k-points, further k-points of its own for the field's response): 2.5 min on 16 vCPUs (Intel Xeon).", "pydefect, finite-size charge corrections, 26 runs: 2 to 3 s each on 4 vCPUs, summing to 54 s.", "Its runs, timed or not, include those on the perfect crystal, and the semilocal search for the defect's structures."]}}